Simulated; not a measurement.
{"material": "amorphous SiO₂/largely crystalline HfO₂ with an oxide layer of 50% Eu and 50% La", "family": "dipole layers between amorphous silica and largely crystalline hafnia", "design": {"dopant": "La", "codopant": "Eu", "share": 50}, "added_cations_1e14_per_cm2": {"Eu": 3.63, "La": 3.63}, "method": "Learned potentials made this structure. NEP89 quenched the two films, and PET-MAD relaxed them, and then, with every mass set to 25 u, melted the middle of the stack at 5000 K, held it at 3200 K for 4.5 ps, cooled it to 1400 K in 9 ps and then to 100 K, and relaxed it. r²SCAN in VASP at 420 eV (PAW, Γ point, dipole correction) then relaxed it for up to 12 steps, towards 0.12 eV/Å. Atoms tagged 0 stayed where the potentials put them, and those tagged 2 moved as one body. A threshold shift is the vacuum step of a blank, which is the same stack with a layer of HfO₂, less this stack's. The learned potential is poor for open 4f shells, so it melted Y in place of Eu, and only the DFT relaxation tells the two apart. There Eu is trivalent, with its 4f electrons held in the core, so their levels are left out of the gap. Our DFT code has no PAW file of Eu, Gd or Yb with 4f in the core, so VASP calculated these cells. The undoped ones are our DFT code's.", "check_against_measurements": "This method missed its check: for six elements, differences between mean shifts were 0.32 V off, where 0.25 was allowed and predicting no change gives 0.44. That supports a large change's direction, and not its size. The other quantities are unchecked. No measured shift was compared for Eu.", "limits": "There is no silicon channel, gate metal or fixed charge, and the layer was put at the interface by hand. The potentials have no explicit long-range electrostatics. PET-MAD's energies favour large dipoles more than r²SCAN's do, so it probably exaggerates differences between layers. The slab's free faces can set its gap. The melt's height is fixed by an assumed volume for each oxide, which the added thickness mostly repeats.", "note": "This is one small glass. Its step scatters from glass to glass by 0.6 to 1.2 V, depending on the layer, so only the mean of many is a prediction. A state's shares are of its weight inside VASP's PAW spheres, and another division would give other shares.", "zero_of_the_shifts": "The blank only adds HfO₂ to HfO₂, which should shift nothing, yet its vacuum step lies 0.26 ± 0.05 V from that of the stack with no layer, for an unknown cause. So the zero of these shifts is unsure by about that much, and those from the blank were mostly more negative than the measured ones.", "threshold_shift_of_all_cells_V": {"mean": -0.536, "standard_error": 0.068, "cells": 127, "mean_from_the_stack_with_no_layer": -0.275}, "r2SCAN": {"vacuum_step_hafnia_less_silica_eV": 0.248, "slab_gap_eV": 3.621, "highest_filled_state_shares": {"Si": 0.0, "O": 0.85, "Hf": 0.06, "La": 0.0, "Eu": 0.08}, "lowest_empty_state_shares": {"Si": 0.36, "O": 0.47, "Hf": 0.0, "La": 0.0, "Eu": 0.17}, "threshold_shift_V": -1.489, "largest_force_left_eV_per_angstrom": 0.505, "dopants": {"Eu": {"effective_coordination_number": 4.69, "oxygen_bond_angstrom": 2.255, "share_of_its_oxygens_on_Si": 0.5, "share_of_its_oxygens_on_Hf": 0.5}, "La": {"effective_coordination_number": 4.63, "oxygen_bond_angstrom": 2.383, "share_of_its_oxygens_on_Si": 0.55, "share_of_its_oxygens_on_Hf": 0.45}}, "Si_O_Si_bridges": 41, "oxygens_on_one_Si": 14, "O_O_bonds": 0}, "structure_from_the_learned_potentials": {"cell_angstrom": [10.5, 10.5, 29.0], "elements": "Si Si O O O O Si Si O Si Si Si O O Si O O O O O Si Si Si O Si Si O O Si Si O Si O O O O O Si Si O O O O O O O O O O O Si O Si O O O Si O O O Si O O O O O O O O Si Si O O O O O Hf Hf Hf O O O Hf O O O O O Hf O Hf O Hf O O O O Hf O O Hf O Hf Hf Hf O O Hf Hf O Hf O O O O O Hf O O O O O Hf Hf Hf O Hf O Hf O O O O O O Hf O O O O O Hf O Hf O O La O O Eu O La O Eu Eu O O La Eu O O O La O", "tags": "11101110100010000010101010011111000100001110011001001010010111100110010111211111121212222121212112221222111211222212111221212112221111222222112111111111111111111111", "positions_angstrom": [[8.063, 8.737, 14.542], [8.175, 1.044, 9.033], [1.873, 5.711, 9.379], [2.651, 1.291, 7.029], [2.879, 7.807, 13.261], [6.325, 10.38, 11.451], [3.857, 8.75, 12.396], [8.625, 1.405, 5.919], [5.268, 8.057, 11.929], [2.862, 2.906, 6.959], [1.826, 6.92, 8.312], [10.411, 3.842, 5.87], [4.958, 5.049, 12.813], [6.499, 3.457, 7.193], [7.624, 4.631, 7.237], [4.256, 3.054, 6.038], [7.015, 5.874, 6.413], [8.949, 10.359, 5.497], [5.336, 2.518, 11.976], [7.37, 8.236, 5.371], [9.704, 0.697, 11.797], [3.783, 0.12, 7.066], [2.385, 4.21, 9.7], [3.461, 9.398, 6.035], [6.681, 8.802, 11.6], [7.291, 8.768, 8.577], [8.755, 1.414, 7.563], [5.786, 4.346, 10.269], [8.662, 3.346, 12.738], [7.321, 3.974, 10.012], [8.59, 1.7, 12.509], [1.637, 1.638, 10.453], [2.096, 7.242, 5.166], [6.136, 8.044, 7.687], [7.091, 1.838, 5.433], [1.188, 3.113, 9.892], [9.135, 4.276, 6.782], [0.604, 6.722, 5.653], [6.324, 7.329, 6.224], [3.176, 3.6, 8.418], [0.461, 1.832, 14.712], [10.04, 9.904, 12.645], [7.263, 2.325, 9.563], [7.843, 4.937, 8.8], [9.776, 2.42, 5.288], [7.299, 8.243, 10.144], [1.584, 8.339, 9.018], [1.421, 3.504, 6.453], [3.222, 7.095, 7.489], [8.231, 4.056, 11.324], [3.409, 7.758, 6.011], [8.639, 8.682, 7.618], [4.846, 4.056, 11.612], [4.869, 7.239, 5.502], [3.118, 9.223, 10.964], [10.0, 7.893, 5.388], [8.78, 8.806, 5.97], [1.382, 0.31, 9.502], [7.026, 10.352, 8.825], [7.6, 8.728, 12.941], [0.8, 3.327, 14.136], [3.204, 1.55, 10.659], [9.309, 7.776, 14.848], [5.224, 0.85, 6.842], [3.758, 9.966, 8.527], [10.187, 3.753, 12.984], [3.343, 4.269, 10.974], [0.204, 5.249, 5.033], [0.657, 6.54, 7.271], [2.451, 9.593, 9.55], [5.748, 2.313, 6.321], [9.182, 0.61, 10.206], [6.679, 8.359, 15.366], [6.276, 2.482, 20.315], [7.941, 2.448, 23.962], [8.327, 10.238, 15.245], [2.392, 9.506, 17.707], [5.004, 4.173, 19.774], [4.948, 7.745, 19.905], [9.869, 5.806, 18.162], [1.039, 2.452, 20.345], [2.691, 5.953, 23.955], [10.326, 7.538, 19.701], [10.383, 2.451, 23.905], [8.29, 2.691, 16.785], [7.943, 5.947, 23.957], [2.685, 9.452, 23.959], [10.337, 7.704, 21.948], [9.088, 7.7, 23.534], [3.655, 4.016, 18.238], [6.501, 9.448, 22.434], [0.792, 1.164, 18.142], [9.089, 0.697, 23.537], [6.541, 4.156, 18.326], [7.614, 4.195, 22.145], [6.25, 5.929, 20.291], [9.049, 2.705, 19.764], [3.835, 0.7, 23.535], [5.087, 0.698, 21.95], [7.616, 0.696, 22.149], [2.316, 5.752, 18.258], [5.088, 7.698, 21.948], [3.835, 7.701, 23.532], [3.837, 4.2, 23.536], [10.218, 0.861, 19.794], [3.645, 9.245, 19.622], [5.218, 5.11, 15.482], [1.252, 5.953, 22.429], [6.753, 3.916, 15.776], [8.899, 5.839, 20.305], [6.501, 5.947, 22.433], [7.615, 7.7, 22.147], [5.087, 4.199, 21.952], [10.338, 0.7, 21.949], [0.475, 9.491, 20.157], [10.384, 5.952, 23.902], [7.696, 6.1, 18.648], [6.166, 9.45, 20.271], [1.136, 9.903, 16.13], [2.365, 7.704, 22.14], [2.366, 0.703, 22.143], [7.748, 5.677, 16.581], [6.5, 2.446, 22.435], [7.464, 2.278, 18.592], [1.249, 9.453, 22.429], [8.736, 0.495, 18.437], [4.754, 0.575, 19.799], [10.379, 9.453, 23.904], [1.252, 2.452, 22.431], [2.69, 2.452, 23.96], [1.094, 5.923, 20.288], [3.905, 8.916, 16.732], [6.027, 7.397, 18.173], [8.606, 8.002, 18.708], [5.126, 9.448, 23.902], [9.088, 4.197, 23.532], [5.132, 2.448, 23.908], [5.134, 5.952, 23.908], [7.936, 9.449, 23.967], [2.366, 4.202, 22.145], [3.783, 2.41, 20.197], [10.246, 4.377, 19.812], [10.338, 4.198, 21.946], [2.385, 2.485, 18.75], [0.656, 4.555, 15.207], [3.779, 6.106, 19.608], [7.149, 9.469, 17.574], [7.705, 3.695, 13.983], [1.132, 4.066, 18.292], [5.054, 7.123, 16.214], [5.772, 2.227, 15.494], [1.498, 10.054, 13.926], [3.335, 0.791, 18.228], [5.2, 1.182, 10.242], [9.856, 1.047, 16.377], [4.016, 10.137, 13.259], [0.692, 1.412, 11.752], [3.171, 5.354, 14.167], [9.789, 6.021, 15.987], [2.3, 3.363, 13.587], [1.401, 7.715, 18.33], [2.935, 6.237, 16.482], [6.01, 0.992, 13.786], [6.043, 0.854, 18.279]]}, "structure_after_r2SCAN": {"cell_angstrom": [10.5, 10.5, 29.0], "elements": "Si Si O O O O Si Si O Si Si Si O O Si O O O O O Si Si Si O Si Si O O Si Si O Si O O O O O Si Si O O O O O O O O O O O Si O Si O O O Si O O O Si O O O O O O O O Si Si O O O O O Hf Hf Hf O O O Hf O O O O O Hf O Hf O Hf O O O O Hf O O Hf O Hf Hf Hf O O Hf Hf O Hf O O O O O Hf O O O O O Hf Hf Hf O Hf O Hf O O O O O O Hf O O O O O Hf O Hf O O La O O Eu O La O Eu Eu O O La Eu O O O La O", "tags": "11101110100010000010101010011111000100001110011001001010010111100110010111211111121212222121212112221222111211222212111221212112221111222222112111111111111111111111", "positions_angstrom": [[7.954, 8.9, 14.391], [8.177, 1.056, 9.043], [1.877, 5.723, 9.38], [2.651, 1.291, 7.029], [3.002, 7.765, 13.346], [6.354, 10.414, 11.427], [3.794, 8.768, 12.342], [8.625, 1.405, 5.919], [5.187, 8.133, 11.767], [2.862, 2.906, 6.959], [1.826, 6.92, 8.312], [10.411, 3.842, 5.87], [5.055, 5.051, 12.767], [6.499, 3.457, 7.193], [7.624, 4.631, 7.237], [4.256, 3.054, 6.038], [7.015, 5.874, 6.413], [8.949, 10.359, 5.497], [5.323, 2.516, 11.924], [7.37, 8.236, 5.371], [9.636, 0.824, 11.847], [3.783, 0.12, 7.066], [2.373, 4.215, 9.699], [3.461, 9.398, 6.035], [6.647, 8.812, 11.525], [7.291, 8.768, 8.577], [8.755, 1.414, 7.563], [5.72, 4.279, 10.175], [8.734, 3.604, 12.684], [7.286, 3.995, 9.992], [8.587, 1.945, 12.508], [1.589, 1.646, 10.409], [2.096, 7.242, 5.166], [6.136, 8.044, 7.687], [7.091, 1.838, 5.433], [1.16, 3.135, 9.857], [9.135, 4.276, 6.782], [0.604, 6.722, 5.653], [6.324, 7.329, 6.224], [3.176, 3.6, 8.418], [0.437, 1.864, 14.397], [9.859, 10.028, 12.727], [7.307, 2.363, 9.543], [7.843, 4.937, 8.8], [9.776, 2.42, 5.288], [7.3, 8.221, 10.108], [1.544, 8.374, 8.922], [1.421, 3.504, 6.453], [3.222, 7.095, 7.489], [8.142, 4.24, 11.304], [3.409, 7.758, 6.011], [8.639, 8.682, 7.618], [4.843, 4.056, 11.582], [4.869, 7.239, 5.502], [2.924, 9.167, 10.968], [10.0, 7.893, 5.388], [8.78, 8.806, 5.97], [1.337, 0.341, 9.421], [7.026, 10.352, 8.825], [7.585, 8.611, 12.807], [0.873, 3.326, 13.835], [3.161, 1.552, 10.574], [9.172, 7.943, 14.8], [5.224, 0.85, 6.842], [3.758, 9.966, 8.527], [10.322, 3.875, 12.663], [3.338, 4.293, 10.958], [0.204, 5.249, 5.033], [0.657, 6.54, 7.271], [2.393, 9.614, 9.519], [5.748, 2.313, 6.321], [9.147, 0.651, 10.245], [6.475, 8.694, 15.14], [6.029, 2.814, 19.998], [7.688, 2.785, 23.621], [8.129, 10.473, 14.96], [1.951, 9.895, 17.575], [4.752, 4.524, 19.439], [4.698, 8.056, 19.572], [9.682, 6.178, 17.881], [0.81, 2.778, 20.026], [2.438, 6.289, 23.614], [10.083, 7.841, 19.406], [10.13, 2.788, 23.563], [8.084, 3.104, 16.58], [7.69, 6.283, 23.616], [2.432, 9.788, 23.618], [10.084, 8.04, 21.607], [8.835, 8.036, 23.193], [3.382, 4.368, 17.932], [6.248, 9.784, 22.093], [0.598, 1.448, 17.86], [8.836, 1.034, 23.195], [6.279, 4.462, 18.011], [7.361, 4.531, 21.804], [6.003, 6.28, 19.944], [8.818, 3.024, 19.488], [3.582, 1.036, 23.194], [4.834, 1.035, 21.609], [7.363, 1.032, 21.807], [2.03, 6.075, 17.999], [4.835, 8.034, 21.606], [3.582, 8.037, 23.19], [3.584, 4.537, 23.195], [9.99, 1.21, 19.497], [3.428, 9.559, 19.248], [5.012, 5.506, 15.458], [0.999, 6.289, 22.087], [6.584, 4.318, 15.55], [8.637, 6.136, 19.971], [6.248, 6.283, 22.092], [7.362, 8.036, 21.805], [4.834, 4.535, 21.61], [10.086, 1.036, 21.608], [0.283, 9.836, 19.795], [10.131, 6.288, 23.56], [7.448, 6.447, 18.317], [5.919, 9.776, 19.925], [0.586, 10.082, 16.061], [2.112, 8.04, 21.799], [2.113, 1.039, 21.802], [7.599, 5.971, 16.338], [6.247, 2.782, 22.094], [7.219, 2.608, 18.328], [0.996, 9.789, 22.088], [8.496, 0.849, 18.187], [4.518, 0.913, 19.465], [10.126, 9.789, 23.563], [0.999, 2.788, 22.09], [2.437, 2.788, 23.619], [0.836, 6.224, 19.98], [3.251, 9.408, 16.226], [5.711, 7.759, 17.795], [8.338, 8.316, 18.504], [4.873, 9.784, 23.561], [8.835, 4.533, 23.191], [4.879, 2.784, 23.567], [4.881, 6.288, 23.566], [7.684, 9.785, 23.626], [2.113, 4.538, 21.804], [3.562, 2.765, 19.867], [9.98, 4.699, 19.506], [10.085, 4.534, 21.605], [2.155, 2.827, 18.45], [0.731, 4.521, 14.944], [3.534, 6.439, 19.291], [6.978, 9.756, 17.388], [8.021, 4.231, 13.995], [0.854, 4.373, 17.987], [4.568, 7.683, 15.792], [5.693, 2.601, 15.134], [1.344, 9.956, 14.012], [3.089, 1.128, 17.965], [5.191, 1.2, 10.146], [9.598, 1.398, 16.062], [3.935, 10.168, 13.164], [0.672, 1.396, 11.706], [3.133, 5.308, 14.096], [9.685, 6.005, 15.663], [2.385, 3.309, 13.333], [1.188, 8.028, 18.128], [2.505, 6.55, 16.189], [5.888, 0.993, 13.76], [5.809, 1.184, 17.956]]}, "run_times": ["melt and quench of 2 cells with the learned potential PET-MAD, 64 runs (164 atoms): 2,066 to 4,894 s each on 4 vCPUs (AMD EPYC, Intel Xeon).", "r²SCAN relaxation in VASP, 127 runs (164 atoms): 2,316 to 6,812 s each on 16 vCPUs (AMD EPYC, Intel Xeon).", "HSE06 single point in VASP, 4 runs (164 atoms): 1,960 to 2,099 s each on 16 vCPUs (AMD EPYC)."]}